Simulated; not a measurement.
{"formula": "TaSb3S8", "space_group": "R-3m", "property": "Mössbauer parameters", "of": {"nucleus": "121Sb"}, "method": {"name": "r²SCAN+rVV10", "program": "dft", "known_error": "In our tests its isomer shifts missed 16 measured ones by 0.5 mm/s on average, and its quadrupole couplings missed 83 measured ones of various elements, three of them Sb's, by 10% in the median."}, "notes": ["The parameters are for atoms at rest. Velocities are for the γ ray of 37.13 keV. The coupling is eQVzz, for the ground level's tabulated quadrupole moment Q of −543 mb (Stone, IAEA, INDC(NDS)-0833, 2021).", "The isomer shift is against InSb, from the density at the nucleus by a straight line that is fitted to the measured shifts of 16 sites. In our tests that line put InSb itself at +0.47 mm/s, and not at zero. How well it ranks similar crystals hasn't been tested.", "Spin–orbit coupling is left out, which can move the gradients at and beside Ta and Sb. In our tests it moved some heavy elements' by next to nothing, and Bi's in Bi₂Se₃ by over half."], "structure": {"cell": {"a": 7.429, "c": 17.785}, "sites": [["Ta", "3a", 0, 0, 0], ["Sb", "9e", 0.5, 0, 0], ["S", "6c", 0, 0, 0.2465], ["S", "18h", 0.1561, 0.8439, 0.0798]], "relaxed_in": "r²SCAN+rVV10", "starting_structure": "a calculated one from the Alexandria database"}, "values": {"sites": {"Sb": {"isomer_shift_mm_per_s": -4.17, "quadrupole_coupling_mm_per_s": 1.42, "Vzz_1e21_V_per_m2": -3.25, "asymmetry": 0.48, "Vzz_axis": "at 74° to its shortest bond (to S)"}}}, "ground_state": {"method": "r²SCAN+rVV10", "program": "dft", "energy_above_hull_meV_per_atom": 50, "magnetic_order": "none"}, "notes_on_the_results": {"notes": ["By Löwdin's projections, Sb's valence shell holds 1.74 s and 2.35 p electrons, of which the p orbital along the axis of Vzz holds 0.81 electrons, and the two across it 0.77 each on average. These counts move charge from anions to cations, so they compare only between sites with like neighbours, and to about 0.03 electron. In our tests an imbalance of under 0.2 electron followed the gradient poorly. In a few test crystals an s electron was worth about −19 mm/s of shift, and a p electron +1."]}, "run_times": {"this_property": ["r²SCAN+rVV10 single point with electric field gradients, 2 runs (12 atoms): 9 s (7×7×7 k-mesh) and 12 s (9×9×9 k-mesh) on 16 vCPUs (AMD EPYC).", "r²SCAN+rVV10 single point (12 atoms, 7×7×7 k-mesh): 10 s on 16 vCPUs (AMD EPYC).", "Together these used 8.3 vCPU-minutes."]}}